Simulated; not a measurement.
{"formula": "Ba2SrGa2", "space_group": "P-3m1", "property": "magnetic ground state among collinear orders", "method": {"name": "r²SCAN", "program": "dft", "known_error": "On metals with no moment on V to Ni or in an f shell in our tests, it told rightly whether a magnet has a net moment or is an antiferromagnet in 4 of 7, gave moments to 7 of 18 that have no magnetic order, and made weak magnets' moments several times too large. Its competing phases and elements may have used any of our builds. Put on one zero, their energies agreed within 0.13 meV per atom in nine of ten, but about one magnetic run in fifty ended in another state."}, "notes": ["The moments are spins alone, and a site's is that within a sphere whose radius is about 0.4 of its atom's shortest bond."], "caution": "Some of these results are doubtful; see the notes after them.", "structure": {"cell": {"a": 5.529, "c": 7.271}, "sites": [["Ba", "2d", "1/3", "2/3", 0.3302], ["Sr", "1a", 0, 0, 0], ["Ga", "2d", "1/3", "2/3", 0.8613]], "relaxed_in": "r²SCAN", "starting_structure": "a calculated one from the Alexandria database"}, "values": {"magnetic_order": "antiferromagnetic", "kind_of_order_is_decided_in_this_method": false, "net_moment_μB_per_formula_unit": 0.0, "site_moments_μB": {"Ga": [0.16, -0.16]}, "list_of_orders": [{"order": "the ground state's order (spins opposed in all of the Ga–Ga pairs at 3.77 Å)", "energy_meV_per_magnetic_atom": -5.5}, {"order": "parallel spins (no moment on Ga)", "energy_meV_per_magnetic_atom": -2.7}, {"order": "no moments", "energy_meV_per_magnetic_atom": 0}]}, "ground_state": {"method": "r²SCAN", "program": "dft", "energy_above_hull_meV_per_atom": 89}, "notes_on_the_results": {"notes": ["By their coarse meshes of k-points, the list's energies can be several meV off.", "The magnetic order is undecided, since the lowest states are too close to rank with confidence. The values are for one of them. Spins are opposed in all of the Ga–Ga pairs at 3.78 Å. The spins form alternating (001) layers, 2.0 to 5.3 Å apart. Only some starts reach its moments, and DFT often gives such a metal moments that the real one lacks, so this one's may not be real.", "This is the lowest state found from nine collinear starts. The list's distances and energies, per Ga, are from rougher runs with fewer k-points, on the structure relaxed from parallel spins. With the two compared states relaxed and with the full k-points, this state lies 4.0 meV per Ga below parallel spins."]}}